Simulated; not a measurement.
{"formula": "La3AlO6", "space_group": "Cmc2_1", "property": "point defect", "of": {"defect": "N on O's site", "site": ["O", "4a", 0, 0.4487, 0.6876]}, "method": {"name": "r²SCAN supercell at one k-point, searched from several starting structures in PBEsol, relaxed in VASP, given its energies by single points in our DFT code, corrected for its size, and set against HSE06's band edges", "program": "VASP 6.6.1 for the supercells' structures, with our DFT code for their energies, our DFT code for the band edges and the permittivity, and pydefect 0.10.1 for the correction", "known_error": "Twenty-four acceptors' levels were 0.26 eV from measured ones on average, and mostly too deep; formation energies were 0.5 eV off for Schottky and Frenkel pairs, nearly all in halides, and a like calculation of neutral oxygen vacancies was 0.8 eV off. All those tests but the oxygen vacancies' had VASP's energies for the supercells, and not our DFT code's. The cells weren't relaxed again in our DFT code, which would usually change the energies only slightly. A capture's relaxation and emission peak are more sensitive to that."}, "notes": ["No charge more positive than +3 was calculated, though it may reach one, so a level may be missing, and the formation energy too high. Each charge's spin was chosen at a k-point that splits degenerate levels, and in PBEsol unless another came close there, so a higher one may be the true one. Only the nearest neighbours are listed, so longer bonds may be left out. HSE06 often makes so wide a gap too narrow, by a few tenths of an eV or, in the widest, by over 2 eV, so levels may lie further from one edge or both than is given, and one just inside the true gap may be missed. The edges' error also passes into the formation energies of charged states, and of those with a shallow or localised carrier.", "The remaining notes are on the crystal's structure and ground state.", "The gap in r²SCAN is typically 20 to 30% too narrow, by our tests."], "caution": "Some of these results are doubtful; see the notes after them.", "structure": {"cell": {"a": 9.367, "b": 11.782, "c": 5.637}, "sites": [["La", "4a", 0, 0.1062, 0], ["La", "8b", 0.1929, 0.3924, 0.0357], ["Al", "4a", 0, 0.307, 0.5763], ["O", "4a", 0, 0.2875, 0.2642], ["O", "4a", 0, 0.4487, 0.6876], ["O", "8b", 0.147, 0.2418, 0.726], ["O", "8b", 0.159, 0.0107, 0.2715]], "relaxed_in": "r²SCAN", "starting_structure": "a calculated one from the Materials Project"}, "values": {"host_band_gap_eV": 5.8, "stable_charges": [3, 2, 0, -1], "further_charges_may_be_stable": true, "transition_levels": [{"charges": "+3/+2", "above_valence_band_eV": null, "below_conduction_band_eV": null}, {"charges": "+2/0", "above_valence_band_eV": 1.61, "below_conduction_band_eV": 4.19}, {"charges": "0/-1", "above_valence_band_eV": 2.42, "below_conduction_band_eV": 3.38}], "formation_energy_with_fermi_level_at_valence_band_top_eV": {"+3": null, "+2": null, "+1": 0.38, "0": 1.96, "-1": 4.38}, "formation_energy_with_fermi_level_in_mid_gap_eV": 1.49, "growth_for_these_energies": {"favours_the_defect": "most", "chemical_potentials_from_elements_at_0_K_eV": {"N": -1.03, "O": -4.43}, "in_equilibrium_with": ["the phases into which the crystal would decompose, in its place", "N₂ gas at 1000 K and 1 bar", "solid La₂O₃ from the Materials Project", "solid LaAlO₃ from the Materials Project", "solid AlN from the Materials Project"]}, "unpaired_electrons": {"+3": null, "+2": null, "0": 1, "-1": 0}, "capture_of_a_carrier": {"charge_before": 0, "captures": "electron", "zero_phonon_line_eV": 3.38, "relaxation_energy_eV": null, "mean_phonon_energy_meV": null, "huang_rhys_factor": null, "classical_barrier_to_nonradiative_capture_eV": null, "emission_peak_if_radiative_eV": null, "emission_width_at_300_K_eV": null}}, "ground_state": {"method": "r²SCAN", "program": "our DFT code", "energy_above_hull_meV_per_atom": 23, "magnetic_order": "none"}, "notes_on_the_results": {"notes": ["Charges from +3 to −1 were calculated, in a supercell of 80 atoms whose images lie 10.9 Å apart. There, at one mean-value k-point, away from Γ, VASP relaxed 19 defect structures with PBEsol, and then, with r²SCAN, the best at each charge that the defect held. A relaxation stops, often at its first step in the second functional, once it is predicted to gain under 4 meV more in the first or 8 meV in the second, and that gain is counted. One that runs out of steps may have up to 50 meV left. The size correction (after Kumagai and Oba) uses a static permittivity of 16.1 to 18.8 by axis. Of three sites it is on the one that is lowest at a charge of −1, by 0.03 and 0.18 eV in PBEsol. Its other charges were started only there, and on another site its levels may differ. Of the four sites that O has, only three were calculated.", "Aligned by the mean electrostatic potential, HSE06's valence-band top lies 0.68 eV below r²SCAN's, and its conduction-band bottom 0.38 eV above r²SCAN's, whose gap is 4.73 eV with the supercell's settings. Unless it is said below, a deep level stays put while those edges move, so its depth changes by that edge's shift.", "The formation energies and levels are from single points in our DFT code with r²SCAN, at the same k-point, on the structures that VASP relaxed: the perfect cell's and the defect's at charges of +3, +2, +1, 0 and −1. The elements' energies are our DFT code's too, as the chemical potentials are. The structures, the spins, the orbitals that decide which states count and the relaxation that follows a capture are VASP's. So are r²SCAN's own gap and band edges above.", "The level (+2/0) takes more than one electron at once, but there the charge +1 lies 0.02 eV higher, so near that a negative U isn't shown.", "At a charge of −1, it has 1 Al at 1.84 Å and 4 La at 2.63 to 2.67 Å, where O had 1 Al at 1.78 Å and 4 La at 2.74 Å. At a charge of 0, with one unpaired electron and 80% of the atoms' spin on one N, it has 1 Al at 1.89 Å and 2 La at 2.67 Å, where O had 1 Al at 1.78 Å and 2 La at 2.74 Å. At a charge of +2, with one unpaired electron and 65% of the atoms' spin on one N, it has 1 O at 1.41 Å, where O had 1 Al at 1.78 Å (of which 1 Al is now 2.20 Å away), and lies 0.4 Å off the site, and one O atom has moved 1.3 Å towards the defect's site. At a charge of +3, with two unpaired electrons and 90% of the atoms' spin on one N and one O, it has 1 O at 1.27 Å, where O had 1 Al at 1.78 Å (of which 1 Al is now 2.07 Å away), and lies 1.1 Å off the site, and one O atom has moved 0.8 Å towards the defect's site.", "These energies put the crystal 23 meV per atom above its competing phases of other formulas, which is within the functional's error, so it is taken as level with them, which narrows the chemical potentials' range or fixes them.", "At a charge of 0 the defect can capture an electron from the conduction-band bottom, which frees 3.38 eV. The energy that the atoms then give to phonons is too sensitive to the small forces that were left on the initial structure, so it isn't given, and nor is what follows from it. Any error in HSE06's gap passes into these energies.", "Much of the conduction-band bottom lies on La, whose 4f levels r²SCAN misplaces, so the defect's levels are less sure than usual.", "N₂ and O₂ are taken as no richer than at 1000 K and 1 bar, and all else is at 0 K. With the Fermi level near enough to the valence-band top, or less than 1.41 eV below the conduction-band bottom, its energy is below zero, so it would form until it had pushed the Fermi level back.", "With two or more holes, this defect may have a lower structure than the search found, since the atoms around it can then bond or move in more ways than were tried. So the values that this is likeliest to change aren't given, and the others are for the structures that were found."]}, "run_times": {"this_property": ["Our DFT code, r²SCAN single point, 7 runs: from 15 s (20 atoms, 32 k-points) to 96 s (80 atoms, 1 k-point, spin-polarised, charged cell) on 4 vCPUs, summing to 6.0 min.", "Our DFT code, HSE06 single point (20 atoms, 16 k-points): 80 s on 16 vCPUs (AMD EPYC).", "Our DFT code, r²SCAN single point with band energies (20 atoms, 54 k-points, bands at 4 k-points): 22 s on 4 vCPUs (AMD EPYC).", "Our DFT code, r²SCAN DFPT Γ-point phonons, permittivity and Born charges with their ground state (20 atoms, 32 k-points, further k-points of its own for the field's response): 48 s on 16 vCPUs (AMD EPYC).", "pydefect, finite-size charge corrections, 22 runs: 2 to 3 s each on 4 vCPUs (AMD EPYC), summing to 51 s.", "Its runs, timed or not, include those on the perfect crystal, and any on an element, but not those behind its hull of competing phases."]}}